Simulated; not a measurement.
{"material": "TaBe3", "space_group": "R-3m (166)", "method": "Plane-wave PAW DFT in our DFT code, on a perfect, fully ordered crystal, which may really be disordered, or stable only at another pressure or temperature. The main method, r²SCAN, relaxed it at 0 K within its space group, and searched its primitive cell for a lower electronic or magnetic state. Its Fermi surface is in r²SCAN, PBEsol, LAK (the meta-GGA of Lebeda, Aschebrock and Kümmel), HSE06 and r²SCAN with spin–orbit coupling, all from that structure and any moments, with no further search. Spin–orbit coupling is left out unless it's named. The interpolated bands were cut into sheets at a row of energies, for a thermal mean at 295 K, and Chambers's formula was summed over the electrons' semiclassical orbits on them, without magnetic breakdown. Except in any section on phonons, the scattering isn't calculated. Every state is assumed to have either the same mean free path λ or the same relaxation time, whose size then cancels from the weak-field Hall coefficient.", "definitions": "The Hall tensor R is that of E = (R B) × J, and is negative for electrons. Its mean is a third of its trace. The Hall density is 1/|eR|, from that mean, and counts the carriers only for a single round pocket. ρλ is the resistivity times an equal path, and its mean is that of the mean conductivity. The Hall mobility is the size of the mean R over the mean resistivity, so in an anisotropic metal it mixes directions. It's left out where the anisotropy is extreme, or puts it above the mobility for every choice of axes. The ballistic conductance is per area of the named plane. x lies along a, y in the plane of a and b, and z at right angles to both.", "tests": "Our tests, as shares of a Hall tensor's largest component (or of 0.5e-10 m³/C, if that is more), for assumed scattering: in the main method, finer meshes and sheets moved about 4,000 metals' tensors at 0 K by a median 0.3%, about one in 100 by over 10%, and the worst by 56%. Our own sum over the triangles stands in for the orbits where the usual sheets failed, where ρλ differs over tenfold between directions, or where the tensors at 0 and 295 K lie very far apart. In PBEsol, VASP with BoltzTraP2 repeated 131 cells of up to 8 atoms within a median 2.5% for equal paths and 5% for equal times, though a tenth were over about 20% off, and the worst 73%. The finer settings moved the mean transverse magnetoresistance at 100 T nm by a median 0.3% of itself and up to 20%, where it's over 0.001%. HSE06's k-mesh is twice as coarse as the others', and neither it nor the phonons' meshes were tested.", "lab_check": "Our Hall coefficients missed their lab check, which was fixed beforehand for equal paths. In 15 nonmagnetic compounds at room temperature, two of them silicides and none an aluminide, the main method's differed from the measured ones by a median 59%, with one sign wrong, and 5 of 14 elements' signs were wrong too. For equal times the compounds' differed by 57%, with no sign wrong. With the phonons' own scattering they differed by 39%, with no sign wrong, in the 14 that gave a value. Most of the measurements are of films or were read off figures, and three doubtful ones were left out. Other studies of three of our worst misses, which we looked for only afterwards, differ from those used by up to tenfold and lie nearer to ours, so these figures may overstate our errors up to twofold.", "series": ["The Be–Ta system: Hall coefficients"], "doubts": ["Some of these results are doubtful; see the notes after them."], "with_the_phonons'_scattering": "Its phonons weren't calculated, so its stability is unchecked too.", "Hall_coefficient_at_295_K_for_assumed_scattering_1e-10_m3_C": {"r²SCAN": {"equal_mean_free_paths": {"field along a": -0.453, "field along c": -2.03, "mean": -0.978}, "equal_relaxation_times": {"field along a": 3.36, "field along c": -1.9, "mean": 1.61}}, "PBEsol": {"equal_mean_free_paths": {"field along a": -0.712, "field along c": -1.92, "mean": -1.12}, "equal_relaxation_times": {"field along a": 2.93, "field along c": -2.07, "mean": 1.26}}, "LAK": {"equal_mean_free_paths": {"field along a": 0.138, "field along c": -1.62, "mean": -0.448}, "equal_relaxation_times": {"field along a": 3.88, "field along c": -1.19, "mean": 2.19}}, "HSE06": {"equal_mean_free_paths": {"field along a": -0.436, "field along c": -2.35, "mean": -1.07}, "equal_relaxation_times": {"field along a": 3.96, "field along c": -1.72, "mean": 2.07}}, "r²SCAN with spin–orbit coupling": {"equal_mean_free_paths": {"field along a": -1.04, "field along c": -2.21, "mean": -1.43}, "equal_relaxation_times": {"field along a": 2.35, "field along c": -2.21, "mean": 0.828}}}, "its_mean_for_equal_paths": {"sign": "All 5 methods with a value have it negative, though they share that assumption.", "range_across_methods_1e-10_m3_C": 0.982, "as_percent_of_their_mean_size": 97.0, "equal_times_give_the_opposite_sign_in": ["r²SCAN", "PBEsol", "LAK", "HSE06", "r²SCAN with spin–orbit coupling"]}, "by_band_in_r²SCAN_for_equal_paths": {"about": "The bands near the Fermi level, upwards in energy, but for those with next to no part. Two that a screw axis sticks together on a face of the zone count as one.", "bands": [{"percent_of_the_conductivity": 3.3, "part_of_the_mean_Hall_coefficient_1e-10_m3_C": 2.07}, {"percent_of_the_conductivity": 96.7, "part_of_the_mean_Hall_coefficient_1e-10_m3_C": -3.05}]}, "magnetoresistance": {"about": "The rise of the resistivity in a field, in % and to no finer than 0.001, for equal paths. It depends only on the field times the path. A mean is over fields and currents along x, y and z. These values have no lab check.", "transverse_mean": {"r²SCAN": {"100 T nm": 1.8, "1000 T nm": 53.0}, "PBEsol": {"100 T nm": 1.8, "1000 T nm": 51.0}, "LAK": {"100 T nm": 1.7, "1000 T nm": 54.0}, "HSE06": {"100 T nm": 1.7, "1000 T nm": 54.0}, "r²SCAN with spin–orbit coupling": {"100 T nm": 1.5, "1000 T nm": 51.0}}, "longitudinal_mean": {"r²SCAN": {"100 T nm": 1.0, "1000 T nm": 26.0}, "PBEsol": {"100 T nm": 1.0, "1000 T nm": 26.0}, "LAK": {"100 T nm": 0.97, "1000 T nm": 26.0}, "HSE06": {"100 T nm": 0.89, "1000 T nm": 24.0}, "r²SCAN with spin–orbit coupling": {"100 T nm": 0.92, "1000 T nm": 26.0}}, "in_r²SCAN_at_100_T_nm": {"field along x": {"current along x": 1.0, "current along y": 1.6, "current along z": 2.5}, "field along y": {"current along x": 1.6, "current along y": 0.98, "current along z": 2.5}, "field along z": {"current along x": 1.3, "current along y": 1.3, "current along z": 1.1}}}, "Fermi_surface": {"r²SCAN": {"rho_lambda_1e-16_ohm_m2": {"along a": 17.3, "along c": 20.8, "mean": 18.3}, "mean_speed_1e5_m_s": 4.89, "ballistic_conductance_1e15_S_m2": {"(0001)": 0.374, "(10-10)": 0.425, "(11-20)": 0.42, "(10-11)": 0.423}}, "PBEsol": {"rho_lambda_1e-16_ohm_m2": {"along a": 17.5, "along c": 21.3, "mean": 18.7}, "mean_speed_1e5_m_s": 4.56, "ballistic_conductance_1e15_S_m2": {"(0001)": 0.364, "(10-10)": 0.417, "(11-20)": 0.412, "(10-11)": 0.416}}, "LAK": {"rho_lambda_1e-16_ohm_m2": {"along a": 17.3, "along c": 20.7, "mean": 18.3}, "mean_speed_1e5_m_s": 5.17, "ballistic_conductance_1e15_S_m2": {"(0001)": 0.378, "(10-10)": 0.427, "(11-20)": 0.42, "(10-11)": 0.425}}, "HSE06": {"rho_lambda_1e-16_ohm_m2": {"along a": 17.5, "along c": 21.8, "mean": 18.7}, "mean_speed_1e5_m_s": 5.76, "ballistic_conductance_1e15_S_m2": {"(0001)": 0.362, "(10-10)": 0.421, "(11-20)": 0.415, "(10-11)": 0.419}}, "r²SCAN with spin–orbit coupling": {"rho_lambda_1e-16_ohm_m2": {"along a": 17.6, "along c": 21.7, "mean": 18.8}, "mean_speed_1e5_m_s": 4.65, "ballistic_conductance_1e15_S_m2": {"(0001)": 0.361, "(10-10)": 0.416, "(11-20)": 0.411, "(10-11)": 0.414}}}, "at_0_K": {"Hall_coefficient_1e-10_m3_C": {"r²SCAN": {"equal_mean_free_paths": {"field along a": -0.607, "field along c": -1.64, "mean": -0.95}, "equal_relaxation_times": {"field along a": 3.21, "field along c": -1.76, "mean": 1.55}}}, "largest_change_of_a_component_with_finer_meshes_and_sheets_in_r²SCAN": {"equal_mean_free_paths": {"1e-10_m3_C": 0.005, "percent_of_the_largest_component": 0.3}, "equal_relaxation_times": {"1e-10_m3_C": 0.009, "percent_of_the_largest_component": 0.3}}}, "copper_calculated_likewise": {"Hall_coefficient_at_295_K_1e-10_m3_C": {"with_the_phonons'_scattering": {"r²SCAN": -0.399, "PBEsol": -0.389, "RPBE": -0.477}, "equal_mean_free_paths": {"r²SCAN": -0.357, "PBEsol": -0.358, "LAK": -0.35, "HSE06": -0.375}, "equal_relaxation_times": {"r²SCAN": -0.452, "PBEsol": -0.453, "LAK": -0.444, "HSE06": -0.472}}, "transverse_magnetoresistance_at_100_T_nm_percent": {"r²SCAN": 0.027, "PBEsol": 0.027, "LAK": 0.027, "HSE06": 0.028}}, "structure_in_r²SCAN": {"conventional_cell": {"lengths_A": [4.5465, 4.5465, 20.8662], "angles_deg": [90.0, 90.0, 120.0]}, "primitive_vectors_A": [[2.2733, 1.3125, 6.9554], [-2.2733, 1.3125, 6.9554], [0.0, -2.6249, 6.9554]], "fractional_sites": [["Ta", 0.0, 0.0, 0.0], ["Ta", 0.1401, 0.1401, 0.1401], ["Ta", 0.8599, 0.8599, 0.8599], ["Be", 0.5, 0.5, 0.5], ["Be", 0.3346, 0.3346, 0.3346], ["Be", 0.6654, 0.6654, 0.6654], ["Be", 0.4156, 0.925, 0.4156], ["Be", 0.4156, 0.4156, 0.925], ["Be", 0.925, 0.4156, 0.4156], ["Be", 0.5844, 0.075, 0.5844], ["Be", 0.075, 0.5844, 0.5844], ["Be", 0.5844, 0.5844, 0.075]]}, "notes_on_the_results": {"doubts": ["The mean Hall coefficient's sign depends on the scattering: r²SCAN's for equal paths is the opposite of that for equal times, and so may be wrong.", "In r²SCAN its bands' parts of the mean Hall coefficient for equal paths nearly cancel, so unequal scattering could change even its sign."]}, "run_times": ["r²SCAN relaxation of the crystal, with a search for lower electronic states, in our DFT code (12 atoms): 99 s on 32 vCPUs (AMD EPYC).", "r²SCAN Fermi sheets at 295 K, with their orbits in a magnetic field, in our DFT code (12 atoms): 226 s on 16 vCPUs (AMD EPYC).", "r²SCAN Fermi sheets at 0 K, with their orbits in a magnetic field, in our DFT code, 2 runs (12 atoms): 37 to 85 s each on 16 vCPUs (AMD EPYC, Intel Xeon).", "PBEsol Fermi sheets at 295 K, with their orbits in a magnetic field, in our DFT code (12 atoms): 205 s on 16 vCPUs (AMD EPYC).", "LAK Fermi sheets at 295 K, with their orbits in a magnetic field, in our DFT code (12 atoms): 128 s on 16 vCPUs (Intel Xeon).", "HSE06 Fermi sheets at 295 K, with their orbits in a magnetic field, in our DFT code (12 atoms): 159 s on 16 vCPUs (Intel Xeon).", "r²SCAN with spin–orbit coupling Fermi sheets at 295 K, with their orbits in a magnetic field, in our DFT code (12 atoms): 251 s on 16 vCPUs (Intel Xeon)."]}